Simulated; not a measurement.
{"formula": "SrNb3S6", "space_group": "P6_3/mcm", "property": "band gap", "method": {"name": "HSE06, without phonons or spin–orbit coupling", "program": "dft", "known_error": "In our tests HSE06 closed several narrow gaps, of up to 0.3 eV, and an optical one of 0.75 eV. A zero can also be false where the real crystal has a lower symmetry."}, "notes": ["The calculation keeps the crystal's symmetry, so it could miss a gap that needs orbitals or charges to order, or atoms to pair."], "values": {"band_gap_eV": 0.0}, "structure": {"cell": {"a": 5.846, "c": 15.067}, "sites": [["Sr", "2b", 0, 0, 0], ["Nb", "2a", 0, 0, 0.25], ["Nb", "4c", "1/3", "2/3", 0.25], ["S", "12k", 0.336, 0, 0.1473]], "relaxed_in": "r²SCAN", "starting_structure": "a guess, made by putting other elements into another crystal's structure, and relaxing or resizing it with learned potentials"}, "ground_state": {"method": "r²SCAN", "program": "dft", "energy_above_hull_meV_per_atom": 0, "band_gap_eV": 0.0, "magnetic_order": "none"}, "run_times": {"this_property": ["HSE06 single point with band energies (20 atoms, 50 k-points, bands at 4 k-points): 25 s on 16 vCPUs (AMD EPYC).", "HSE06 single point (20 atoms, 50 k-points): 30 s on 16 vCPUs (AMD EPYC).", "Together these used 15 vCPU-minutes."]}}